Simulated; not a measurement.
{"formula": "BaSrZrSnO6", "space_group": "F-43m", "property": "infrared spectrum", "method": {"name": "r²SCAN, from the harmonic vibrations at Γ and the Born charges", "program": "dft", "known_error": "In our tests of r²SCAN on 200 measured infrared and Raman lines of 41 crystals, half of the frequencies were within 1.6% and nine in ten within 7%, soft ones worst, but no intensity was compared with a measurement."}, "notes": ["By symmetry, the optical modes are A1 + E, seen in Raman spectra alone; 6T2, seen in both Raman and infrared spectra; and 2T1, seen in neither.", "Only a few kinds of bond are examined in naming a mode's motion, so it may also stretch others.", "The lines are at their harmonic, transverse frequencies, and a negative one is imaginary. Stability away from Γ wasn't calculated. Intensities are areas, averaged over directions and for a mole of the formula as it's written. A relative one has the largest as 100, and is null where symmetry forbids the line. Only the main shares of the kinetic energy are given.", "The values leave out spin–orbit coupling.", "The remaining notes are on the crystal's structure and ground state.", "The gap in r²SCAN is typically 20 to 30% too narrow, by our tests."], "caution": "Some of these results are doubtful; see the notes after them.", "values": {"infrared_active_lines": 6, "strongest_line_cm-1": null, "as_calculated_for_the_unstable_structure": {"strongest_line_cm-1": 251, "its_intensity_km_per_mol": 4495, "total_intensity_km_per_mol": 10084, "highest_polar_longitudinal_frequency_cm-1": 741, "lines": [{"frequency_cm-1": -112, "symmetry": "T1", "relative_intensity": null, "raman_active": false, "kinetic_energy": "O 100%"}, {"frequency_cm-1": 62, "symmetry": "T2", "relative_intensity": 24, "raman_active": true, "kinetic_energy": "Sr 76%, O 17%"}, {"frequency_cm-1": 123, "symmetry": "T2", "relative_intensity": 11, "raman_active": true, "kinetic_energy": "Ba 73%"}, {"frequency_cm-1": 224, "symmetry": "T1", "relative_intensity": null, "raman_active": false, "kinetic_energy": "O 100%"}, {"frequency_cm-1": 251, "symmetry": "T2", "relative_intensity": 100, "raman_active": true, "kinetic_energy": "O 57%, Zr 25%"}, {"frequency_cm-1": 297, "symmetry": "T2", "relative_intensity": 0, "raman_active": true, "kinetic_energy": "Zr 50%, Sn 49%"}, {"frequency_cm-1": 375, "symmetry": "T2", "relative_intensity": 2, "raman_active": true, "kinetic_energy": "O 98%"}, {"frequency_cm-1": 565, "symmetry": "E", "relative_intensity": null, "raman_active": true, "kinetic_energy": "O 100%", "motion": "stretches Sn–O and Zr–O"}, {"frequency_cm-1": 609, "symmetry": "T2", "relative_intensity": 88, "raman_active": true, "kinetic_energy": "O 96%", "motion": "stretches Sn–O and Zr–O"}, {"frequency_cm-1": 807, "symmetry": "A1", "relative_intensity": null, "raman_active": true, "kinetic_energy": "O 100%", "motion": "stretches Sn–O and Zr–O"}]}}, "structure": {"cell": {"a": 8.27}, "sites": [["Ba", "4a", 0, 0, 0], ["Sr", "4b", 0.5, 0.5, 0.5], ["Zr", "4c", 0.25, 0.25, 0.25], ["Sn", "4d", 0.75, 0.75, 0.75], ["O", "24g", 0.5016, 0.25, 0.25]], "relaxed_in": "r²SCAN", "starting_structure": "a calculated one from the Materials Project"}, "ground_state": {"method": "r²SCAN", "program": "dft", "energy_above_hull_meV_per_atom": 20, "magnetic_order": "none"}, "notes_on_the_results": {"notes": ["The second strongest line, at 609 cm⁻¹, is 88% as strong as the strongest, so a small error could make them change places. No line or strength counts as a value, since the structure is unstable.", "The Born charges, as means over directions and each element's atoms, are 2.71 for Ba, 2.57 for Sr, 5.50 for Zr, 4.68 for Sn and −2.58 for O. A line's dipole needn't follow from the mean Born charges, since their principal values run from −3.86 to −1.83 for O. A flat surface's strongest phonon polariton, at which the permittivity is −1, lies at 711 cm⁻¹, and most of its motion is that of lines of higher frequency than the one at 251 cm⁻¹.", "An imaginary frequency means that in r²SCAN the crystal would distort along that vibration. Moving the atoms along the vibration at 112i cm⁻¹ would lower the space group to I-4, R3 or Cm, or further, depending on how its components are combined."]}, "run_times": {"this_property": ["r²SCAN DFPT Γ-point phonons, permittivity and Born charges with their ground state (10 atoms, 4×4×4 k-mesh, further k-points of its own for the field's response): 39 s on 4 vCPUs (AMD EPYC)."]}}